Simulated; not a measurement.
{"formula": "Mg(ClO4)2·2H2O", "space_group": "C2/m", "property": "effective masses", "method": {"name": "r²SCAN+rVV10 without spin–orbit coupling or phonons, as the bare bands' conductivity masses, averaged over each edge's carriers at 300 K", "program": "The DFT code and BoltzTraP2 26.3.1", "known_error": "We have no test on bands as narrow as its holes', whose masses depend strongly on the functional, and whose real carriers often hop as small polarons, while in our tests the electrons' masses of 12 semiconductors were 8% off HSE06's."}, "notes": ["A carrier's mass is the harmonic mean over directions.", "The distance to the next band is the least at one k-point, among the states within 0.1 eV of the edge.", "Coordinates of k are in the reciprocal axes of the conventional cell.", "The remaining notes are on the crystal's structure and ground state.", "The gap in r²SCAN+rVV10 is typically 20 to 30% too narrow, by our tests."], "values": {"electron_mass_mₑ": 0.58, "electron_masses_by_direction_mₑ": {"at 16° from c": 0.56, "along b": 0.58, "at 16° from the normal to the bc plane": 0.61}, "electron_density_of_states_mass_mₑ": 0.58, "effective_density_of_conduction_states_at_300_K_per_cm3": 1.1e+19, "conduction_bottom_at": "Γ", "distance_to_the_next_conduction_band_eV": 1.42, "hole_mass_mₑ": 7.1, "hole_masses_by_direction_mₑ": {"along b": 3.4, "normal to the ab plane": 10, "along a": 30}, "hole_density_of_states_mass_mₑ": 11, "effective_density_of_valence_states_at_300_K_per_cm3": 9.3e+20, "valence_top_at": "near k = (0.36, 0, 0.42)", "distance_to_the_next_valence_band_eV": 0.0}, "structure": {"cell": {"a": 13.952, "b": 5.232, "c": 5.235, "beta": 108.26}, "sites": [["Mg", "2a", 0, 0, 0], ["H", "8j", 0.1539, 0.1484, 0.8249], ["Cl", "4i", 0.3754, 0, 0.6743], ["O", "4i", 0.1207, 0, 0.8675], ["O", "4i", 0.3243, 0, 0.8736], ["O", "4i", 0.3062, 0, 0.4061], ["O", "8j", 0.0598, 0.2756, 0.2922]], "relaxed_in": "r²SCAN+rVV10", "starting_structure": "a measured one from the Crystallography Open Database"}, "ground_state": {"method": "r²SCAN+rVV10", "program": "dft", "energy_above_hull_meV_per_atom": 48, "magnetic_order": "none"}, "notes_on_the_results": {"notes": ["The remaining notes are on the crystal's structure and ground state.", "Its volume ends 6% smaller than in the measured structure from which it began. The calculation leaves out thermal and zero-point expansion."]}, "run_times": {"this_property": ["r²SCAN+rVV10 single point with band energies, 5 runs (17 atoms, 60 k-points): from 7 s (bands at 158 k-points) to 16 s (bands at 295 k-points) on 16 vCPUs (AMD EPYC), summing to 53 s.", "r²SCAN+rVV10 single point with band energies (17 atoms, 60 k-points, bands at 1 k-point): 7 s on 4 vCPUs (AMD EPYC).", "BoltzTraP2, band interpolation and Boltzmann transport (17 atoms, 7 bands, 508 irreducible k-points): 10 s on 4 vCPUs (AMD EPYC).", "Together these used 15 vCPU-minutes."]}}